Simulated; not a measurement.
{"formula": "Cs2NaPO4", "space_group": "P2_1/m", "property": "band gap", "method": {"name": "HSE06, without phonons or spin–orbit coupling, but for the values that name the coupling", "program": "dft"}, "structure": {"cell": {"a": 5.916, "b": 6.018, "c": 8.132, "beta": 92.2}, "sites": [["Cs", "2e", 0.1586, 0.25, 0.19], ["Cs", "2e", 0.7021, 0.25, 0.4949], ["Na", "2e", 0.6396, 0.25, 0.9774], ["P", "2e", 0.2108, 0.25, 0.767], ["O", "2e", 0.2021, 0.25, 0.5769], ["O", "2e", 0.9666, 0.25, 0.8305], ["O", "4f", 0.3399, 0.0412, 0.8335]], "relaxed_in": "r²SCAN", "starting_structure": "a guess, made by putting other elements into another crystal's structure, and relaxing or resizing it with learned potentials"}, "values": {"band_gap_eV": 6.22, "gap_type": "direct", "valence_top_at": "Γ", "conduction_bottom_at": "Γ", "least_direct_gap_eV": 6.22, "band_gap_with_spin_orbit_eV": 6.23}, "ground_state": {"method": "r²SCAN", "program": "dft", "energy_above_hull_meV_per_atom": 0, "band_gap_eV": 5.31, "magnetic_order": "none"}, "notes_on_the_results": {"notes": ["The gap with spin–orbit coupling is HSE06's, plus the 0.01 eV that the coupling adds to the gap in r²SCAN on this structure."], "on_the_method": {"known_error": "In our tests on 19 crystals other than halides to which it gave over 6 eV, HSE06 missed the measured gap, mostly an edge of absorption, by 0.65 eV on average, and was usually too narrow."}}, "run_times": {"this_property": ["HSE06 single point with band energies (16 atoms, 24 k-points, bands at 5 k-points): 20 s on 16 vCPUs (Intel Xeon).", "r²SCAN+SOC single point with band energies (16 atoms, 36 k-points, with a search for the band edges over many further k-points): 9 s on 16 vCPUs (AMD EPYC).", "Together these used 7.7 vCPU-minutes.", "Of these, the runs added for a study of the band edges with spin–orbit coupling (methods run: r²SCAN+SOC) used 2.4 vCPU-minutes.", "A calculation may also rest on runs that weren't added for it."]}}